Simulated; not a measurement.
{"formula": "C12H9F6N4P", "space_group": "P2_1", "property": "relaxed structure and formation energy", "method": {"name": "r²SCAN+rVV10", "program": "dft", "known_error": "On molecular and organic crystals with hydrogen in our tests, none with a Hubbard U, it put 14 formation energies 0.1 eV per atom below their measured enthalpies, and made volumes 5% too small, on average. Its competing phases and elements may have used any of our builds. Put on one zero, their energies agreed within 0.13 meV per atom in nine of ten, but about one magnetic run in fifty ended in another state."}, "notes": ["The hull is built from a list of measured and predicted phases of these elements, in the same method. Most of those were relaxed by a learned potential and then loosely by DFT, which in a few left the potential's cell as it was.", "The formation energy leaves out zero-point energy, which matters with so much hydrogen.", "The cohesive energy is relative to free atoms, and not to free molecules.", "An organic compound can lie far above the hull and still keep, since its bonds change only over high barriers.", "The groups are judged by their atoms' distances, and leave out bonds to metals.", "A label such as C1 counts that element's sites, in the structure's order.", "The formation energy is relative to graphite, H₂ molecules, black P (measured enthalpies usually start from red P or else from white P, which lies higher), N₂ molecules and F₂ molecules.", "Our list of phases has no other structure of this formula, so none was compared.", "In a crystal of molecules, the gap in r²SCAN+rVV10 was typically 35 to 45% narrower than by G₀W₀ in our tests."], "caution": "Some of these results are doubtful; see the notes after them.", "structure": {"cell": {"a": 7.45, "b": 10.187, "c": 8.961, "beta": 92.28}, "sites": [["C", "2a", 0.0258, -0.0065, 0.1014], ["C", "2a", 0.051, 0.6069, 0.8251], ["C", "2a", 0.0817, 0.5594, 0.2881], ["C", "2a", 0.1349, 0.5464, 0.1459], ["C", "2a", 0.1242, 0.2696, 0.5541], ["C", "2a", 0.1556, 0, 0.8529], ["C", "2a", 0.2158, 0.0396, 0.5916], ["C", "2a", 0.2203, 0.1567, 0.51], ["C", "2a", 0.3251, 0.9348, 0.5578], ["C", "2a", 0.335, 0.1666, 0.3906], ["C", "2a", 0.4401, 0.9468, 0.4402], ["C", "2a", 0.4453, 0.0621, 0.357], ["H", "2a", 0.0467, 0.4056, 0.867], ["H", "2a", 0.1666, 0.9829, 0.1374], ["H", "2a", 0.155, 0.5843, 0.39], ["H", "2a", 0.2637, 0.5598, 0.0976], ["H", "2a", 0.2912, 0.9754, 0.8886], ["H", "2a", 0.3154, 0.8449, 0.6215], ["H", "2a", 0.3378, 0.2565, 0.3263], ["H", "2a", 0.5237, 0.8648, 0.4102], ["H", "2a", 0.4659, 0.5703, 0.7348], ["P", "2a", 0.4352, 0.2834, 0.9569], ["N", "2a", 0.0154, 0.0095, 0.9393], ["N", "2a", 0.1116, 0.6963, 0.7666], ["N", "2a", 0.0547, 0.3649, 0.5917], ["N", "2a", 0.1001, 0.0302, 0.7137], ["F", "2a", 0.2333, 0.2429, 0.0019], ["F", "2a", 0.364, 0.8253, 0.0869], ["F", "2a", 0.3556, 0.4167, 0.8838], ["F", "2a", 0.4892, 0.6489, 0.9711], ["F", "2a", 0.4068, 0.2101, 0.7977], ["F", "2a", 0.4657, 0.3572, 0.1163]], "relaxed_in": "r²SCAN+rVV10", "before_relaxation": {"source": "a measured one from the Crystallography Open Database", "space_group": "P2_1", "cell": {"a": 7.76, "b": 10.31, "c": 9.034, "beta": 92.1}, "sites": [["C", "2a", 0.0122, 0, 0.0973], ["C", "2a", 0.0358, 0.6179, 0.8268], ["C", "2a", 0.075, 0.5624, 0.2914], ["C", "2a", 0.1323, 0.5499, 0.1529], ["C", "2a", 0.142, 0.2771, 0.5595], ["C", "2a", 0.1486, 0.0117, 0.8557], ["C", "2a", 0.2145, 0.044, 0.5941], ["C", "2a", 0.2319, 0.159, 0.5165], ["C", "2a", 0.3066, 0.9352, 0.5588], ["C", "2a", 0.3426, 0.1642, 0.3985], ["C", "2a", 0.4184, 0.9405, 0.4404], ["C", "2a", 0.4336, 0.0551, 0.361], ["H", "2a", 0.0688, 0.4297, 0.8782], ["H", "2a", 0.1294, 0.9733, 0.1322], ["H", "2a", 0.143, 0.583, 0.3778], ["H", "2a", 0.2475, 0.5606, 0.1231], ["H", "2a", 0.2621, 0.9908, 0.8908], ["H", "2a", 0.2948, 0.8574, 0.6138], ["H", "2a", 0.3551, 0.2424, 0.3444], ["H", "2a", 0.4833, 0.8662, 0.4147], ["H", "2a", 0.4922, 0.5582, 0.7202], ["P", "2a", 0.462, 0.2828, 0.9677], ["N", "2a", 0.0097, 0.0183, 0.9369], ["N", "2a", 0.0716, 0.7115, 0.7677], ["N", "2a", 0.0765, 0.3699, 0.5945], ["N", "2a", 0.1001, 0.04, 0.7152], ["F", "2a", 0.2812, 0.2302, 0.0214], ["F", "2a", 0.3582, 0.8375, 0.0856], ["F", "2a", 0.3655, 0.3992, 0.8865], ["F", "2a", 0.4433, 0.6664, 0.9516], ["F", "2a", 0.4443, 0.1992, 0.8207], ["F", "2a", 0.4792, 0.3679, 0.1148]]}}, "values": {"formation_energy_eV_per_atom": -0.59, "energy_above_hull_meV_per_atom": 252, "cohesive_energy_eV_per_atom": 5.01, "band_gap_eV": 4.01, "gap_is_direct": true, "least_direct_gap_eV": 4.01, "density_g_per_cm3": 1.73, "volume_Å3_per_atom": 10.62, "magnetic_order": "none", "covalent_groups_of_non_metals_per_formula_unit": {"C12H9N4": 1, "PF6": 1}, "dimensions_of_bonding": 0, "is_polar": true, "nearest_neighbours_Å": {"C–H": 1.08, "C–N": 1.15, "C–C": 1.36, "P–F": 1.61}, "neighbours": {"C1": "2 H at 1.09 Å (109° apart), 1 C at 1.46 Å and 1 N at 1.46 Å (C–C–N 111°)", "C2 and C5": "1 N at 1.15 to 1.16 Å and 1 C at 1.42 to 1.46 Å (N–C–C 176 to 180°)", "C3 and C4": "1 H at 1.08 Å, 1 C at 1.36 Å and 1 N at 1.38 to 1.39 Å (C–C–N 107°)", "C6": "1 H at 1.08 Å and 2 N at 1.33 Å (N–C–N 108°)", "C7": "2 C at 1.38 and 1.40 Å and 1 N at 1.42 Å", "C8": "3 C (2 at 1.40 and 1 at 1.42 Å)", "C9, C10, C11 and C12": "1 H at 1.08 Å and 2 C at 1.38 to 1.40 Å (C–C–C 119 to 121°)", "H1, H2, H3, H4, H5, H6, H7, H8 and H9": "1 C at 1.08 to 1.09 Å", "P": "6 F (2 at 1.61, 3 at 1.62 and 1 at 1.63 Å)", "N1 and N4": "3 C at 1.33 to 1.46 Å", "N2 and N3": "1 C at 1.15 to 1.16 Å", "F1, F2, F3, F4, F5 and F6": "1 P at 1.61 to 1.63 Å"}, "lowest_mixture_of_other_formulas": [{"formula": "C", "share_of_atoms": 0.375}, {"formula": "NH4F", "space_group": "P-43m", "share_of_atoms": 0.292, "formation_energy_eV_per_atom": -0.962, "structure_is_from": "our own calculations"}, {"formula": "PNH3F5", "space_group": "P2_1/c", "share_of_atoms": 0.278, "formation_energy_eV_per_atom": -1.989, "structure_is_from": "the Materials Project"}, {"formula": "N2", "space_group": "P4_2/mnm", "share_of_atoms": 0.042, "formation_energy_eV_per_atom": -0.047, "structure_is_from": "the Materials Project"}, {"formula": "PN2H", "space_group": "P2_12_12_1", "share_of_atoms": 0.014, "formation_energy_eV_per_atom": -0.521, "structure_is_from": "the Materials Project"}], "energy_above_that_mixture_meV_per_atom": 252}, "measured": ["Measured at 150 K: a = 7.760 Å, b = 10.310 Å, c = 9.034 Å and β = 92.10° (Organometallics, 2009; COD 4068556). The relaxed volume is 5.9% smaller. In the measured cell, the relaxed fractional coordinates put the farthest atom 0.44 Å from its measured place. One C atom's nearest N in the measured crystal lies at 1.13 Å, and in the relaxed one those two lie 1.16 Å apart. Either the calculation or the measurement may be at fault, since published coordinates are often much less sure than the cell."], "notes_on_the_results": {"notes": ["DFT reaches this structure both by itself and after a learned potential has taken the relaxation's first steps. No distortion of lower symmetry was looked for, except any that an order of spins or orbitals brings, so the crystal may be unstable against one.", "The crystal's relaxation moved far from the starting structure.", "Its volume ends 6% smaller than in the measured structure from which it began. The calculation leaves out thermal and zero-point expansion.", "The strongest bonds, judged by their lengths, form separate C₁₂H₉N₄ and PF₆ groups, and the shortest contact between those is H–F at 2.18 Å. Between atoms other than H it is F–F at 2.67 Å.", "The NH₄F in the mixture lies 11 meV per atom below a measured form, which is in space group P6_3mc (COD 2107259).", "No moments survive from a start with parallel spins.", "The band gap is direct, at the zone-boundary point k = (0.5, 0, 0). Here k is in the reciprocal axes of the conventional cell."]}, "run_times": {"relaxation_and_ground_state": ["The learned potential PET-MAD, first guess at the structure, which DFT may not use (64 atoms): 28 s on 4 vCPUs (Intel Xeon).", "r²SCAN+rVV10 single point, 2 runs (64 atoms, 16 k-points, spin-polarised): 22 to 33 s each on 16 vCPUs (Intel Xeon).", "r²SCAN+rVV10 relaxation, 3 runs (64 atoms): from 54 s (60 k-points, 2 steps) to 1.9 min (16 k-points, 13 steps) on 16 vCPUs (Intel Xeon), summing to 4.5 min.", "r²SCAN+rVV10 single point with band energies, 2 runs (64 atoms, 16 k-points): 36 s (bands at 69 k-points) and 37 s (bands at 32 k-points) on 16 vCPUs.", "Together these used 1.8 vCPU-hours."]}}